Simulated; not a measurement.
{"material": "NiSi on β-Ga₂O₃(100)", "family": "contacts to zinc oxide and gallium oxide", "design": {"semiconductor": "beta-Ga2O3", "face": "(100)", "contact": "NiSi"}, "name": "NiSi on β-Ga₂O₃(100)", "semiconductor": "beta-Ga2O3", "semiconductor_face": "(100)", "contact": "NiSi", "contact_structure": "MnP type", "contact_space_group": "Pnma", "spin": "none, so any magnetic order is left out", "terminating_element": null, "segregated_element": null, "method": "Periodic cells of alternating semiconductor and contact, each with two interfaces and its own orientation of the contact, which takes the strain. The learned potential PET-MAD chose each cell's endings and arrangement. The DFT code then relaxed all but the semiconductor's middle in r²SCAN (with that build's own PAW datasets, at 540 eV). That build's own runs of the bulk crystals set its energies and levels against tables of the crystals' lattices, energies of formation and HSE06 band edges. Those tables and the comparison with measurements were made beforehand, with older builds of the DFT code. A barrier joins r²SCAN's Fermi level to the bulk's HSE06 band edges through the electrostatic potential in that middle. It and the interface energy are means of the cell's two interfaces. The interface energy is against the bulk semiconductor and the strained contact, whose strain energy is the learned potential's, at the chemical potentials given, which are in the middle of any range that is left free, and against the pure element for any added atoms. That with no reservoir has each cell at the potentials that favour it least, of those that the two crystals allow. A relaxation has settled once its forces are under 0.12 eV/Å and the next step promises under 0.03 eV, or once they are under 0.35 eV/Å and two steps have gained under 0.03 eV.", "check_against_measurements": {"summary": "This method failed its comparison with measurements on such contacts. Against published electron barriers of 28 contacts on ZnO and β-Ga₂O₃, it was 0.57 eV off (root mean square), and 0.28 eV too low on average. The difference between two contacts was 0.75 eV off, which is worse than the 0.25 eV of predicting none, as it makes barriers vary with the metal far more than measured ones do. Compounds and interface energies are unchecked. That comparison came before the search was made to favour stoichiometric faces, and a rerun of most of its cases was still worse than predicting none. The calculated gaps of ZnO and β-Ga₂O₃ are only 2.50 and 4.19 eV, against a measured 3.35 (as quoted in Allen's thesis, University of Canterbury, 2008) and 4.88 (as quoted by Mock et al., Physical Review B 96, 245205, 2017), so hole barriers are probably too low. So these values are this method's, and aren't known to be a real contact's.", "properties": {}}, "notes": ["every interface is clean and at 0 K; the search lets the outer 3 to 4 Å of each crystal mix, which for a reactive metal can take up most or all of the contact, as that may be only 11 Å thick", "the search is short and can miss the lowest arrangement, and the barriers have no image lowering or band bending", "the k-mesh is shifted to leave out the zone's centre, so states at a band's very edge aren't sampled; a negative barrier means that the Fermi level lies in the band, and its size is rough", "in choosing the cells, any more or less O than a stoichiometric face has was priced at whichever end of the semiconductor's range of chemical potentials favours it least"], "caution": "Some of these results are doubtful; see the notes after them.", "electron_barrier_eV": 0.51, "hole_barrier_eV": 3.67, "hse06_band_gap_eV": 4.19, "interface_energy_J_per_m2": null, "interface_energy_with_no_reservoir_J_per_m2": null, "values_are": "means over the cells", "cells_without_a_result": 0, "barrier_standard_error_eV": 0.31, "barrier_standard_error_is": "from the difference between a cell's two interfaces", "chemical_potentials_against_the_elements_eV": {"Ga": -2.61, "O": -1.74, "Ni": -0.48, "Si": -0.48}, "cells": [{"contact_face": "(110)", "contact_strains_percent": [4.3, -0.5], "area_angstrom2": 35.3, "formula": "Ga32Ni20O48Si20", "electron_barrier_eV": 0.76, "hole_barrier_eV": 3.42, "interface_energy_J_per_m2": null, "rough_electron_barriers_at_the_semiconductors_upper_and_lower_faces_from_the_field_in_its_middle_eV": [1.38, 0.14], "k_mesh": [6, 4, 1], "largest_force_eV_per_angstrom": 0.104, "relaxation_settled": true, "thickest_mixed_layer_angstrom": 0.0, "contact_atoms": 40, "contact_atoms_over_3.6_angstrom_from_the_semiconductors": 25, "structure_from_the_learned_potential": {"lattice_angstrom": [[0.0, 5.808, 0.0], [-6.077, 0.0, 0.0], [-0.497, 1.439, 38.157]], "species": ["Si", "Si", "Ni", "Ni", "Si", "Si", "Ni", "Ni", "Si", "Si", "O", "O", "Ga", "Ga", "O", "O", "Ga", "Ga", "O", "O", "O", "O", "Ga", "Ga", "Ga", "Ga", "O", "O", "O", "O", "O", "O", "O", "O", "Ga", "Ga", "Ga", "Ga", "O", "O", "O", "O", "Ga", "Ga", "Ga", "Ga", "O", "O", "O", "O", "O", "O", "O", "O", "Ga", "Ga", "Ga", "Ga", "O", "O", "O", "O", "Ga", "Ga", "Ga", "Ga", "O", "O", "O", "O", "O", "O", "O", "Ga", "Ga", "O", "Ga", "Ga", "O", "O", "O", "O", "Ga", "Ga", "O", "O", "Ga", "O", "O", "Ga", "Si", "Ni", "Si", "Ni", "Ni", "Ni", "Si", "Si", "Ni", "Ni", "Si", "Si", "Ni", "Ni", "Si", "Si", "Ni", "Ni", "Si", "Si", "Ni", "Ni", "Si", "Si", "Ni", "Ni", "Si", "Si", "Ni", "Ni"], "cartesian_positions_angstrom": [[-2.497, 3.64, -15.681], [-0.096, 4.43, -15.388], [-0.841, 2.264, -14.858], [-3.967, 5.149, -14.708], [-4.727, 1.566, -14.223], [-2.297, 0.784, -13.907], [-0.178, 0.037, -13.667], [-3.087, 2.952, -13.561], [-1.336, 4.166, -12.773], [-4.878, 4.166, -12.759], [-4.422, 4.386, -11.09], [-1.587, 4.301, -11.033], [-3.044, 2.757, -10.964], [-0.016, 2.652, -10.923], [-1.535, 1.543, -10.925], [-4.553, 1.566, -10.925], [-1.527, -0.002, -9.942], [-4.539, 0.024, -9.94], [-6.077, 2.924, -9.001], [-3.043, 2.922, -8.998], [0.005, 0.0, -8.972], [-3.033, 0.017, -8.94], [-1.526, 2.908, -7.912], [-4.555, 2.909, -7.908], [0.001, 5.721, -7.014], [-3.037, 5.718, -7.006], [-1.516, 4.504, -7.008], [-4.558, 4.505, -7.003], [-4.56, 1.334, -6.918], [-1.514, 1.335, -6.918], [-3.038, 0.152, -5.066], [-0.0, 0.151, -5.066], [-3.038, 2.77, -4.931], [0.0, 2.77, -4.931], [-1.519, 1.561, -4.864], [-4.557, 1.561, -4.864], [-3.038, 4.38, -4.054], [0.0, 4.38, -4.054], [-1.519, 4.423, -3.02], [-4.557, 4.423, -3.02], [-1.519, 1.426, -2.931], [-4.557, 1.426, -2.931], [0.0, 1.469, -1.897], [-3.038, 1.469, -1.897], [-1.519, 4.288, -1.087], [-4.557, 4.288, -1.087], [0.0, 3.079, -1.02], [-3.038, 3.079, -1.02], [0.0, 5.69, -0.913], [-3.038, 5.69, -0.913], [-1.519, 4.504, 0.913], [-4.557, 4.504, 0.913], [-1.519, 1.308, 1.02], [-4.557, 1.308, 1.02], [0.0, 0.099, 1.087], [-3.038, 0.099, 1.087], [-1.519, 2.918, 1.897], [-4.557, 2.918, 1.897], [0.0, 2.961, 2.931], [-3.038, 2.961, 2.931], [0.0, 5.772, 3.02], [-3.038, 5.772, 3.02], [-4.557, 0.006, 4.054], [-1.519, 0.006, 4.054], [0.0, 2.826, 4.864], [-3.038, 2.826, 4.864], [-4.557, 1.616, 4.931], [-1.519, 1.616, 4.931], [-4.558, 4.241, 5.072], [-1.517, 4.243, 5.078], [-3.048, 3.045, 6.908], [-6.066, 3.049, 6.921], [-3.05, 5.696, 7.052], [-1.53, 4.478, 7.011], [-4.548, 4.461, 7.018], [-6.066, 5.673, 7.082], [-6.054, 1.49, 7.935], [-3.062, 1.495, 7.946], [-1.548, 4.313, 8.937], [-4.524, 4.288, 8.978], [-1.517, 1.522, 8.988], [-4.563, 1.518, 9.076], [-0.008, 4.344, 9.864], [-3.023, 4.415, 9.988], [-0.033, 0.07, 10.904], [-3.016, 0.168, 10.931], [-1.525, 1.355, 10.911], [-0.087, 2.857, 11.002], [-2.887, 2.933, 11.12], [-4.564, 1.279, 11.089], [-0.072, 3.181, 12.738], [-0.278, 5.384, 12.858], [-2.896, 2.908, 12.869], [-4.717, 1.757, 13.518], [-1.321, 1.6, 13.774], [-4.252, 4.352, 13.906], [-2.132, 5.143, 14.098], [-5.639, 0.113, 14.84], [-0.376, 3.732, 15.127], [-3.418, 0.732, 15.342], [-4.226, 2.94, 15.667], [-1.793, 2.186, 15.982], [-2.587, 4.361, 16.425], [-5.668, 1.478, 16.616], [-0.403, 5.034, 17.026], [-4.005, 0.058, 17.443], [-4.775, 3.689, 17.888], [-1.809, 0.817, 17.866], [-2.563, 3.027, 18.354], [-0.13, 2.16, 18.775], [-0.878, 4.368, 19.239], [-3.963, 1.46, 19.283], [-4.736, 5.044, 19.781], [-2.274, 0.117, 20.118], [-3.05, 3.699, 20.597], [-6.128, 0.8, 20.634], [-0.82, 3.024, 21.138], [-4.452, 2.137, 21.535], [-5.185, 4.345, 22.024], [-2.251, 1.473, 22.012]]}, "structure_relaxed_in_r2scan": {"lattice_angstrom": [[0.0, 5.808, 0.0], [-6.077, 0.0, 0.0], [-0.649, 1.572, 38.316]], "species": ["Si", "Si", "Ni", "Ni", "Si", "Si", "Ni", "Ni", "Si", "Si", "O", "O", "Ga", "Ga", "O", "O", "Ga", "Ga", "O", "O", "O", "O", "Ga", "Ga", "Ga", "Ga", "O", "O", "O", "O", "O", "O", "O", "O", "Ga", "Ga", "Ga", "Ga", "O", "O", "O", "O", "Ga", "Ga", "Ga", "Ga", "O", "O", "O", "O", "O", "O", "O", "O", "Ga", "Ga", "Ga", "Ga", "O", "O", "O", "O", "Ga", "Ga", "Ga", "Ga", "O", "O", "O", "O", "O", "O", "O", "Ga", "Ga", "O", "Ga", "Ga", "O", "O", "O", "O", "Ga", "Ga", "O", "O", "Ga", "O", "O", "Ga", "Si", "Ni", "Si", "Ni", "Ni", "Ni", "Si", "Si", "Ni", "Ni", "Si", "Si", "Ni", "Ni", "Si", "Si", "Ni", "Ni", "Si", "Si", "Ni", "Ni", "Si", "Si", "Ni", "Ni", "Si", "Si", "Ni", "Ni"], "cartesian_positions_angstrom": [[-2.444, 3.53, -15.671], [-0.064, 4.349, -15.402], [-0.767, 2.2, -14.817], [-3.919, 5.094, -14.756], [-4.663, 1.492, -14.178], [-2.245, 0.703, -13.94], [-0.128, -0.048, -13.7], [-3.055, 2.909, -13.523], [-1.29, 4.117, -12.744], [-4.825, 4.155, -12.727], [-4.414, 4.411, -11.062], [-1.598, 4.305, -10.999], [-3.041, 2.752, -10.998], [-0.03, 2.639, -10.955], [-1.547, 1.54, -10.863], [-4.559, 1.578, -10.872], [-1.534, -0.012, -9.916], [-4.547, 0.034, -9.914], [-6.08, 2.926, -8.986], [-3.048, 2.924, -8.976], [-0.001, -0.003, -8.935], [-3.042, 0.014, -8.902], [-1.528, 2.909, -7.924], [-4.561, 2.912, -7.918], [-0.003, 5.715, -7.006], [-3.041, 5.71, -6.997], [-1.519, 4.496, -6.97], [-4.564, 4.496, -6.963], [-4.565, 1.337, -6.887], [-1.517, 1.337, -6.888], [-3.039, 0.157, -5.04], [-0.002, 0.157, -5.039], [-3.038, 2.77, -4.931], [0.0, 2.77, -4.931], [-1.519, 1.561, -4.864], [-4.557, 1.561, -4.864], [-3.038, 4.38, -4.054], [0.0, 4.38, -4.054], [-1.519, 4.423, -3.02], [-4.557, 4.423, -3.02], [-1.519, 1.426, -2.931], [-4.557, 1.426, -2.931], [0.0, 1.469, -1.897], [-3.038, 1.469, -1.897], [-1.519, 4.288, -1.087], [-4.557, 4.288, -1.087], [0.0, 3.079, -1.02], [-3.038, 3.079, -1.02], [0.0, 5.69, -0.913], [-3.038, 5.69, -0.913], [-1.519, 4.504, 0.913], [-4.557, 4.504, 0.913], [-1.519, 1.308, 1.02], [-4.557, 1.308, 1.02], [0.0, 0.099, 1.087], [-3.038, 0.099, 1.087], [-1.519, 2.918, 1.897], [-4.557, 2.918, 1.897], [0.0, 2.961, 2.931], [-3.038, 2.961, 2.931], [0.0, 5.772, 3.02], [-3.038, 5.772, 3.02], [-4.557, 0.006, 4.054], [-1.519, 0.006, 4.054], [0.0, 2.826, 4.864], [-3.038, 2.826, 4.864], [-4.557, 1.616, 4.931], [-1.519, 1.616, 4.931], [-4.56, 4.225, 5.023], [-1.523, 4.222, 5.011], [-3.036, 3.052, 6.854], [-6.091, 3.057, 6.851], [-3.042, 5.646, 6.961], [-1.532, 4.442, 7.012], [-4.56, 4.444, 7.038], [-6.09, 5.636, 6.969], [-6.032, 1.458, 7.839], [-3.098, 1.454, 7.862], [-1.547, 4.303, 8.96], [-4.559, 4.313, 9.026], [-1.519, 1.5, 8.861], [-4.574, 1.497, 8.863], [-0.029, 4.379, 9.975], [-3.034, 4.372, 10.021], [-0.198, 0.033, 11.078], [-2.951, 0.159, 10.968], [-1.474, 1.394, 10.714], [-0.177, 2.877, 11.13], [-2.815, 2.947, 11.24], [-4.053, 0.378, 12.441], [-0.135, 3.146, 12.802], [-0.216, 5.364, 12.98], [-2.924, 2.85, 12.938], [-4.79, 1.991, 13.948], [-1.312, 1.617, 14.014], [-4.122, 4.418, 14.051], [-2.052, 5.203, 14.27], [-5.592, 0.138, 14.984], [-0.341, 3.803, 15.219], [-3.354, 0.782, 15.577], [-4.178, 3.065, 15.895], [-1.742, 2.259, 16.152], [-2.525, 4.43, 16.634], [-5.609, 1.546, 16.758], [-0.343, 5.056, 17.176], [-3.993, 0.116, 17.625], [-4.757, 3.726, 18.133], [-1.793, 0.837, 18.026], [-2.558, 3.037, 18.507], [-0.143, 2.189, 18.914], [-0.931, 4.416, 19.384], [-3.998, 1.51, 19.494], [-4.804, 5.118, 19.964], [-2.324, 0.152, 20.282], [-3.144, 3.737, 20.69], [-6.196, 0.862, 20.788], [-0.921, 3.104, 21.323], [-4.557, 2.227, 21.702], [-5.279, 4.426, 22.167], [-2.347, 1.53, 22.132]]}}, {"contact_face": "(100)", "contact_strains_percent": [1.6, -6.8], "area_angstrom2": 35.3, "formula": "Ga29Ni25O44Si22", "electron_barrier_eV": 0.26, "hole_barrier_eV": 3.92, "interface_energy_J_per_m2": null, "k_mesh": [6, 6, 1], "largest_force_eV_per_angstrom": 0.108, "relaxation_settled": true, "thickest_mixed_layer_angstrom": 0.0, "contact_atoms": 47, "contact_atoms_over_3.6_angstrom_from_the_semiconductors": 32, "structure_from_the_learned_potential": {"lattice_angstrom": [[-6.077, 0.0, 0.0], [-3.038, -5.808, 0.0], [0.797, -1.882, 37.897]], "species": ["Ni", "Ni", "Ni", "Ni", "Si", "Si", "Si", "Ni", "Si", "Ni", "Ni", "Ni", "O", "O", "O", "O", "Ga", "Ga", "Ga", "Ga", "O", "O", "O", "O", "Ga", "Ga", "Ga", "Ga", "O", "O", "O", "O", "O", "O", "O", "O", "Ga", "Ga", "Ga", "Ga", "O", "O", "O", "O", "Ga", "Ga", "Ga", "Ga", "O", "O", "O", "O", "O", "O", "O", "O", "Ga", "Ga", "Ga", "Ga", "O", "O", "O", "O", "Ga", "Ga", "Ga", "Ga", "O", "O", "O", "O", "O", "O", "O", "O", "Ga", "Ga", "Ga", "Ga", "O", "O", "O", "O", "Si", "Ga", "Ni", "Si", "Ni", "Ni", "Ni", "Ni", "Si", "Si", "Si", "Si", "Ni", "Ni", "Ni", "Ni", "Si", "Si", "Si", "Si", "Ni", "Ni", "Ni", "Ni", "Si", "Si", "Si", "Si", "Ni", "Ni", "Ni", "Ni", "Si", "Si", "Si", "Si"], "cartesian_positions_angstrom": [[-3.616, -1.703, -15.6], [-8.198, -4.599, -15.563], [-6.042, -1.266, -15.552], [-4.564, -4.202, -15.48], [-6.324, -5.466, -14.513], [-5.929, -2.742, -13.876], [-3.253, -3.168, -13.866], [-1.806, -1.399, -13.859], [-3.094, -5.706, -13.702], [-4.3, -1.233, -13.159], [-7.516, -4.218, -13.061], [-4.919, -4.563, -12.998], [-4.546, -1.563, -11.062], [-4.574, -4.165, -11.018], [-7.603, -4.161, -11.012], [-1.51, -1.605, -10.955], [-3.025, -2.847, -10.811], [-6.088, -2.852, -10.797], [-7.592, -5.775, -10.053], [-4.553, -5.791, -10.044], [-6.079, -5.747, -9.035], [-3.029, -5.749, -9.035], [-3.05, -2.906, -8.911], [-6.068, -2.902, -8.903], [-1.523, -2.874, -7.852], [-4.557, -2.877, -7.831], [-3.039, -0.049, -7.043], [-6.075, -0.05, -7.043], [-1.519, -1.252, -7.032], [-4.556, -1.253, -7.016], [-7.595, -4.463, -6.912], [-4.557, -4.47, -6.907], [-3.038, -5.656, -5.076], [-6.076, -5.655, -5.076], [-3.038, -3.038, -4.931], [-6.076, -3.038, -4.931], [-7.596, -4.247, -4.864], [-4.557, -4.247, -4.864], [-6.076, -1.428, -4.054], [-3.038, -1.428, -4.054], [-4.557, -1.385, -3.02], [-1.519, -1.385, -3.02], [-7.596, -4.382, -2.931], [-4.557, -4.382, -2.931], [-6.076, -4.339, -1.897], [-3.038, -4.339, -1.897], [-4.557, -1.52, -1.087], [-1.519, -1.52, -1.087], [-3.038, -2.729, -1.02], [-6.076, -2.729, -1.02], [-3.038, -0.118, -0.913], [-6.076, -0.118, -0.913], [-4.557, -1.303, 0.913], [-1.519, -1.303, 0.913], [-7.596, -4.5, 1.02], [-4.557, -4.5, 1.02], [-6.076, -5.709, 1.087], [-3.038, -5.709, 1.087], [-4.557, -2.89, 1.897], [-1.519, -2.89, 1.897], [-3.038, -2.847, 2.931], [-6.076, -2.847, 2.931], [-3.038, -0.036, 3.02], [-6.076, -0.036, 3.02], [-4.557, -5.802, 4.054], [-7.596, -5.802, 4.054], [-3.038, -2.982, 4.864], [-6.076, -2.982, 4.864], [-7.596, -4.192, 4.931], [-4.557, -4.192, 4.931], [-1.529, -1.576, 5.08], [-4.542, -1.567, 5.08], [-6.066, -2.772, 6.87], [-3.041, -2.762, 6.936], [-6.096, -0.145, 6.974], [-3.018, -0.211, 7.121], [-4.58, -1.366, 7.044], [-1.503, -1.393, 7.064], [-6.051, -4.342, 7.842], [-2.979, -4.362, 7.875], [-7.547, -4.302, 8.872], [-4.517, -4.318, 8.954], [-4.78, -1.522, 9.008], [-1.389, -1.482, 9.108], [-6.072, -1.467, 10.076], [-3.073, -1.315, 10.081], [-6.986, -4.78, 10.652], [-4.732, -4.413, 10.684], [-2.917, -3.34, 11.806], [-0.371, -0.087, 11.862], [-5.997, -2.822, 11.882], [-4.187, -1.031, 12.04], [-2.09, -1.39, 12.664], [-7.291, -4.636, 12.807], [-4.018, -4.252, 13.483], [-5.582, -1.513, 13.706], [-3.715, -0.408, 14.497], [-2.214, -3.053, 14.406], [-1.266, -0.46, 14.561], [-5.902, -3.696, 14.484], [-4.109, -2.448, 15.456], [-8.527, -5.172, 15.438], [-5.609, -5.284, 16.23], [-7.072, -2.298, 16.145], [-4.33, -0.688, 17.098], [-2.806, -3.502, 17.098], [-0.677, -0.232, 17.16], [-5.289, -3.214, 17.19], [-2.456, -1.443, 18.087], [-7.078, -4.394, 18.085], [-4.012, -4.372, 18.82], [-5.556, -1.47, 18.819], [-3.745, -0.275, 19.723], [-2.218, -3.179, 19.711], [-1.297, -0.633, 19.842], [-5.85, -3.544, 19.796], [-4.037, -2.332, 20.68], [-8.612, -5.259, 20.708], [-5.634, -5.236, 21.473], [-7.12, -2.402, 21.488]]}, "structure_relaxed_in_r2scan": {"lattice_angstrom": [[-6.077, 0.0, 0.0], [-3.038, -5.808, 0.0], [0.795, -1.872, 37.962]], "species": ["Ni", "Ni", "Ni", "Ni", "Si", "Si", "Si", "Ni", "Si", "Ni", "Ni", "Ni", "O", "O", "O", "O", "Ga", "Ga", "Ga", "Ga", "O", "O", "O", "O", "Ga", "Ga", "Ga", "Ga", "O", "O", "O", "O", "O", "O", "O", "O", "Ga", "Ga", "Ga", "Ga", "O", "O", "O", "O", "Ga", "Ga", "Ga", "Ga", "O", "O", "O", "O", "O", "O", "O", "O", "Ga", "Ga", "Ga", "Ga", "O", "O", "O", "O", "Ga", "Ga", "Ga", "Ga", "O", "O", "O", "O", "O", "O", "O", "O", "Ga", "Ga", "Ga", "Ga", "O", "O", "O", "O", "Si", "Ga", "Ni", "Si", "Ni", "Ni", "Ni", "Ni", "Si", "Si", "Si", "Si", "Ni", "Ni", "Ni", "Ni", "Si", "Si", "Si", "Si", "Ni", "Ni", "Ni", "Ni", "Si", "Si", "Si", "Si", "Ni", "Ni", "Ni", "Ni", "Si", "Si", "Si", "Si"], "cartesian_positions_angstrom": [[-3.584, -1.713, -15.65], [-8.197, -4.627, -15.63], [-6.045, -1.314, -15.618], [-4.562, -4.149, -15.541], [-6.296, -5.446, -14.554], [-5.9, -2.69, -13.824], [-3.256, -3.162, -13.86], [-1.793, -1.404, -13.897], [-3.075, -5.72, -13.753], [-4.252, -1.17, -13.186], [-7.489, -4.227, -13.098], [-4.907, -4.578, -13.043], [-4.553, -1.572, -11.016], [-4.567, -4.158, -10.974], [-7.62, -4.16, -10.962], [-1.521, -1.613, -10.892], [-3.033, -2.849, -10.787], [-6.096, -2.859, -10.807], [-7.606, -5.78, -10.039], [-4.562, -5.784, -10.036], [-6.088, -5.754, -8.999], [-3.041, -5.753, -8.992], [-3.055, -2.903, -8.865], [-6.07, -2.904, -8.876], [-1.521, -2.872, -7.851], [-4.565, -2.875, -7.826], [-3.043, -0.058, -7.05], [-6.08, -0.058, -7.047], [-1.523, -1.264, -6.969], [-4.562, -1.262, -6.956], [-7.597, -4.462, -6.87], [-4.562, -4.47, -6.864], [-3.04, -5.648, -5.037], [-6.079, -5.648, -5.037], [-3.038, -3.038, -4.931], [-6.076, -3.038, -4.931], [-7.596, -4.247, -4.864], [-4.557, -4.247, -4.864], [-6.076, -1.428, -4.054], [-3.038, -1.428, -4.054], [-4.557, -1.385, -3.02], [-1.519, -1.385, -3.02], [-7.596, -4.382, -2.931], [-4.557, -4.382, -2.931], [-6.076, -4.339, -1.897], [-3.038, -4.339, -1.897], [-4.557, -1.52, -1.087], [-1.519, -1.52, -1.087], [-3.038, -2.729, -1.02], [-6.076, -2.729, -1.02], [-3.038, -0.118, -0.913], [-6.076, -0.118, -0.913], [-4.557, -1.303, 0.913], [-1.519, -1.303, 0.913], [-7.596, -4.5, 1.02], [-4.557, -4.5, 1.02], [-6.076, -5.709, 1.087], [-3.038, -5.709, 1.087], [-4.557, -2.89, 1.897], [-1.519, -2.89, 1.897], [-3.038, -2.847, 2.931], [-6.076, -2.847, 2.931], [-3.038, -0.036, 3.02], [-6.076, -0.036, 3.02], [-4.557, -5.802, 4.054], [-7.596, -5.802, 4.054], [-3.038, -2.982, 4.864], [-6.076, -2.982, 4.864], [-7.596, -4.192, 4.931], [-4.557, -4.192, 4.931], [-1.532, -1.584, 5.04], [-4.55, -1.573, 5.044], [-6.072, -2.778, 6.834], [-3.055, -2.764, 6.893], [-6.114, -0.139, 6.925], [-3.025, -0.203, 7.06], [-4.595, -1.356, 7.05], [-1.512, -1.394, 7.069], [-6.051, -4.347, 7.831], [-2.993, -4.365, 7.862], [-7.554, -4.316, 8.819], [-4.522, -4.316, 8.932], [-4.823, -1.535, 8.966], [-1.412, -1.503, 9.052], [-6.106, -1.496, 10.059], [-3.083, -1.206, 10.081], [-7.007, -4.783, 10.643], [-4.749, -4.426, 10.69], [-2.863, -3.358, 11.81], [-0.378, -0.113, 11.833], [-6.0, -2.808, 11.865], [-4.16, -1.018, 12.063], [-2.075, -1.414, 12.647], [-7.258, -4.637, 12.795], [-3.989, -4.257, 13.475], [-5.549, -1.501, 13.689], [-3.699, -0.378, 14.514], [-2.197, -3.071, 14.412], [-1.248, -0.486, 14.561], [-5.874, -3.672, 14.479], [-4.078, -2.435, 15.452], [-8.534, -5.183, 15.422], [-5.578, -5.251, 16.223], [-7.074, -2.315, 16.154], [-4.308, -0.653, 17.096], [-2.797, -3.523, 17.11], [-0.664, -0.24, 17.164], [-5.267, -3.176, 17.205], [-2.444, -1.447, 18.078], [-7.048, -4.369, 18.088], [-3.999, -4.379, 18.833], [-5.526, -1.456, 18.825], [-3.733, -0.268, 19.72], [-2.212, -3.158, 19.728], [-1.278, -0.644, 19.843], [-5.839, -3.531, 19.807], [-4.036, -2.334, 20.711], [-8.605, -5.242, 20.715], [-5.648, -5.246, 21.496], [-7.106, -2.364, 21.531]]}}], "notes_on_the_results": {"why_null": "Values of interface_energy_J_per_m2 and interface_energy_with_no_reservoir_J_per_m2 that aren't known to be sound are left out.", "notes": ["at electron barriers under 0.31 eV the Fermi level is inside r²SCAN's own conduction band, whose electrons may hold the barrier up", "the search could add or remove atoms at the chemical potentials given, as if from a reservoir", "the valence edge is the highest level on the k-mesh, without spin–orbit coupling, so the gap and the hole barrier may be a little over this method's converged values"]}, "run_times": ["structure search with the learned potential PET-MAD, 2 runs (120 atoms): 630 to 636 s each on 16 vCPUs (Intel Xeon).", "r²SCAN relaxation of a contact's cell, 2 runs (120 atoms): 158 to 418 s each on 16 vCPUs (Intel Xeon).", "r²SCAN single point of a contact's cell, 2 runs (120 atoms): 78 to 297 s each on 16 vCPUs (AMD EPYC, Intel Xeon).", "r²SCAN single point of the bulk semiconductor in the DFT code (10 atoms): 6 s on 16 vCPUs (AMD EPYC).", "r²SCAN single points of the bulk references in the DFT code, 5 runs (1 to 10 atoms): 6 to 12 s each on 8 vCPUs (AMD EPYC, Intel Xeon).", "r²SCAN single points of the bulk references in the DFT code (2 atoms): 5 s on 16 vCPUs (AMD EPYC)."]}